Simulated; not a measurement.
{"formula": "CaGe2", "space_group": "R-3m", "property": "Seebeck coefficient against doping and temperature", "of": {"carriers": "electrons"}, "method": {"name": "Boltzmann equation at a constant relaxation time, on HSE06's bands with spin–orbit coupling, as our own script fitted them to its levels and r²SCAN's", "program": "The DFT code and BoltzTraP2 26.3.1", "known_error": "In our tests on five undoped semimetals at 300 K, it had the wrong sign in two, and missed the measured coefficients by 8 to 79 μV/K, while it gave another, Fe₂VAl, a false gap of about 1 eV. In later tests with the DFT code on ScAs and WSi₂, whose bands overlap by over 1 eV, it had the right signs, and missed their small coefficients by up to 7 μV/K. Our only test on a doped crystal whose bands overlap by over 0.1 eV in r²SCAN was Cu₃SbSe₄, which is really a semiconductor, and there it missed measured coefficients by up to 370 μV/K. Our checks add no k-points between the lines that a note describes, so a value can occasionally be off by several times what they show, above all where many bands cross near an edge, as in a supercell."}, "notes": ["Each mass is that of one parabolic band with as many electrons and the same conductivity or Seebeck coefficient. Those are of the electrons alone, and count the undoped crystal's own among them.", "The values without an axis are for grains of all orientations side by side.", "While one sign of carrier conducts, the coefficient depends on how the relaxation time changes with energy, and not on its length. The second set of values has scattering in proportion to the density of states, which in doped crystals missed measurements by more, nearly always falling short, and sometimes had the wrong sign. Among undoped semimetals it had the measured sign in CoSi, NbP, NbAs, TaAs and ScAs, but on r²SCAN's bands not in Fe₂VAl.", "Doping only moves the Fermi level in the static crystal's bands, which is crude at 10²¹ per cm³. Phonon drag and polarons are left out, and whether the crystal can be so doped or so heated isn't calculated."], "caution": "Some of these results are doubtful; see the notes after them.", "structure": {"cell": {"a": 3.999, "c": 30.387}, "sites": [["Ca", "6c", 0, 0, 0.0808], ["Ge", "6c", 0, 0, 0.1847], ["Ge", "6c", 0, 0, 0.3502]], "relaxed_in": "r²SCAN", "starting_structure": "a calculated one from the Materials Project"}, "values": {"net_doping_per_cm3": [1e+18, 1e+19, 1e+20, 1e+21], "seebeck_coefficient_microvolt_per_K": {"300 K": [-41, -41, -42, -37], "600 K": [-63, -64, -69, -69], "900 K": [-74, -75, -83, -94]}, "seebeck_coefficient_with_scattering_by_density_of_states_microvolt_per_K": {"300 K": [38, 36, 20, -15], "600 K": [71, 71, 65, 1], "900 K": [70, 70, 71, 30]}, "seebeck_coefficient_by_axis_microvolt_per_K": {"a": {"300 K": [-56, -56, -55, -43], "600 K": [-88, -89, -92, -78], "900 K": [-106, -106, -112, -105]}, "c": {"300 K": [-7, -7, -7, -7], "600 K": [-4, -4, -7, -24], "900 K": [2, 2, -4, -37]}}, "conductivity_over_relaxation_time_1e18_per_ohm_m_s": {"300 K": [49, 50, 56, 110], "600 K": [51, 51, 56, 110], "900 K": [54, 54, 59, 110]}, "conductivity_over_relaxation_time_by_axis_1e18_per_ohm_m_s": {"a": {"300 K": [52, 53, 61, 140], "600 K": [54, 54, 62, 140], "900 K": [57, 58, 64, 140]}, "c": {"300 K": [44, 44, 45, 50], "600 K": [45, 45, 45, 52], "900 K": [48, 48, 48, 54]}}, "undoped_seebeck_coefficient_microvolt_per_K": {"300 K": -41, "600 K": -63, "900 K": -74}, "undoped_seebeck_coefficient_with_scattering_by_density_of_states_microvolt_per_K": {"300 K": 38, "600 K": 71, "900 K": 70}, "undoped_seebeck_coefficient_by_axis_microvolt_per_K": {"a": {"300 K": -56, "600 K": -88, "900 K": -105}, "c": {"300 K": -7, "600 K": -4, "900 K": 2}}, "undoped_conductivity_over_relaxation_time_1e18_per_ohm_m_s": {"300 K": 49, "600 K": 51, "900 K": 54}, "undoped_conductivity_over_relaxation_time_by_axis_1e18_per_ohm_m_s": {"a": {"300 K": 52, "600 K": 54, "900 K": 57}, "c": {"300 K": 44, "600 K": 45, "900 K": 48}}, "undoped_carriers_of_each_sign_per_cm3": {"300 K": 2.3e+20, "600 K": 2.5e+20, "900 K": 2.9e+20}, "fermi_level_above_the_conduction_band_bottom_eV": {"300 K": [0.11, 0.11, 0.13, 0.25], "600 K": [0.08, 0.09, 0.11, 0.24], "900 K": [0.05, 0.05, 0.08, 0.22]}, "conductivity_mass_in_electron_masses": {"300 K": [0.28, 0.29, 0.3, 0.35], "600 K": [0.31, 0.31, 0.32, 0.36], "900 K": [0.34, 0.34, 0.34, 0.38]}, "seebeck_mass_in_electron_masses": {"300 K": [1.4, 1.4, 1.5, 1.8], "600 K": [1.5, 1.5, 1.6, 1.8], "900 K": [1.7, 1.7, 1.7, 1.8]}, "highest_power_factor_over_relaxation_time_1e10_W_per_m_K2_s": {"300 K": 16, "600 K": 53, "900 K": 96}, "doping_at_that_power_factor_per_cm3": {"300 K": 1e+21, "600 K": 1e+21, "900 K": 1e+21}, "seebeck_coefficient_at_that_power_factor_microvolt_per_K": {"300 K": -37, "600 K": -69, "900 K": -94}, "overlap_of_these_bands_eV": 0.63}, "ground_state": {"method": "r²SCAN", "program": "dft", "energy_above_hull_meV_per_atom": 0, "magnetic_order": "none"}, "notes_on_the_results": {"notes": ["The bands are r²SCAN's, corrected by a fit to HSE06's own levels at 54 k-points. Near the edges the fit misses a point that is left out of it by about 9 meV, on average.", "The bands have an overlap of 0.63 eV, against an overlap of 0.52 eV in r²SCAN with spin–orbit coupling. A narrow gap or an overlap can change much with the method, and these results with it.", "Within 0.3 eV of their bottom, the conduction bands have minima at a point near k = (0, 0.38, 0.2) (6 valleys), at the zone-boundary point k = (0, 0.5, 1) (3 valleys, 0.06 eV higher) and at a point near k = (0, 0.43, 0.32) (6 valleys, 0.21 eV higher). Here k is in the reciprocal axes of the conventional cell. Valleys with a barrier of under 15 meV between them count as one. Where two bands cross, the interpolation can make the crossing look like a valley.", "The sums count the calculated bands' states within 1.2 eV of the band edges, with BoltzTraP2's limit on the Fermi function's argument (fd._FD_XMAX) set to 60. For the second set, our script finds the mean squared velocity at each energy in bins of 0.005 meV, on up to eight randomly shifted k-meshes.", "BoltzTraP2 interpolated the bands from 3,277 k-points that symmetry leaves distinct, and misses further points near the edges by about 1 meV. The crystal's lattice planes lie up to 10.1 Å apart, so each k-point near a band edge was put on a line of 16 across the zone, at right angles to those planes. As a check, the sums were repeated with lines of half as many, and with a Fourier series that is smoother from one line to the next, and on a coarser mesh of the interpolated bands, each time with other random shifts. That changes the given tables of Seebeck coefficients and conductivities by 2% or less, with a coefficient's size taken as at least 86 μV/K and at most 500.", "If the real crystal has a gap, even HSE06 may leave it too narrow or closed, since the structure was relaxed without one, which can move the bonds that set it.", "The undoped crystal's own electrons and holes change the coefficient by 10 μV/K or more up to 10²¹ per cm³ at 300 K, up to 10²¹ at 600 K and up to 10²¹ at 900 K, and the second set's often at heavier doping and lower temperature too. Those values hang on the overlap, and on giving electrons and holes the same relaxation time.", "The undoped values hang on the overlap, and the coefficient above all on the assumption that electrons and holes have the same relaxation time. At 300, 600 and 900 K the two sets disagree even in its sign, so the bands alone don't settle it.", "The highest power factor is sought among the dopings of 10¹⁷ to 10²¹ per cm³ that give the coefficient the carriers' own sign, and leave the Fermi level within 0.5 eV of the overlap. At 300, 600 and 900 K it is still rising at one of those limits. At 300, 600 and 900 K its coefficient is under 100 μV/K in size, so the carriers' own conduction of heat would leave a poor thermoelectric."]}, "run_times": {"this_property": ["r²SCAN+SOC single point with band energies, 10 runs (6 atoms, 432 k-points): from 10 s (bands at 98 k-points) to 26 s (bands at 130 k-points) on 16 vCPUs, summing to 2.7 min.", "Gaussian-process model of a hybrid's correction to the bands, 4 runs: 2 s each on 4 vCPUs (AMD EPYC), summing to 8 s.", "HSE06+SOC single point with band energies, 3 runs (6 atoms, 49 k-points, light settings): from 48 s (bands at 14 k-points) to 1.9 min (bands at 18 k-points) on 16 vCPUs, summing to 3.6 min.", "r²SCAN+SOC single point with band energies, 16 runs (6 atoms, 432 k-points): from 18 s (bands at 161 k-points) to 65 s (bands at 160 k-points) on 16 vCPUs (Intel Xeon), summing to 10 min.", "BoltzTraP2, band interpolation and Boltzmann transport, 3 runs (6 atoms, 7 bands): from 2.3 min (2,277 irreducible k-points) to 3.5 min (3,277 irreducible k-points) on 16 vCPUs (AMD EPYC), summing to 8.9 min.", "BoltzTraP2, band interpolation and Boltzmann transport (6 atoms, 7 bands, 3,277 irreducible k-points): 2.2 min on 4 vCPUs (AMD EPYC).", "BoltzTraP2, band interpolation and search for valleys (6 atoms, 7 bands, 714 irreducible k-points): 30 s on 4 vCPUs (AMD EPYC).", "Together these used 6.9 vCPU-hours."]}}